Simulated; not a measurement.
{"formula": "InAsSe3", "space_group": "Cmc2_1", "property": "point defect", "of": {"defect": "As vacancy"}, "method": {"name": "HSE06 supercell at one k-point, with the atoms held where r²SCAN+rVV10 left them after a search in PBEsol, and corrected for its size", "program": "VASP 6.6.1, with our DFT code for the band gap and the permittivities, and pydefect 0.10.1 for the correction"}, "notes": ["Charges from +3 to −3 were calculated, in a supercell of 50 atoms whose images lie 10.1 Å apart. There, at one mean-value k-point, away from Γ, VASP relaxed 48 defect structures with PBEsol, and then, with r²SCAN+rVV10, the best at each charge that the defect held. A relaxation stops, often at its first step in the second functional, once it is predicted to gain under 4 meV more in the first or 8 meV in the second, and that gain is counted. One that runs out of steps may have up to 50 meV left. The size correction (after Kumagai and Oba) uses a static permittivity of 11 to 65 by axis.", "VASP then ran HSE06 on six of the defect's structures and on the perfect cell, with the atoms held. Those are the states that were stable in r²SCAN or might become so, and the hybrid hasn't tested any other charge. The valence-band top is the perfect cell's highest level, moved by r²SCAN's step from its k-point to the true top, and the gap of 1.2 eV is HSE06's by our DFT code.", "At a charge of −1 or above, the vacancy's holes can bond the anions around it in many ways. So further starting structures brought those anions together, or moved one towards the empty site. The most promising new structures, if any, were also relaxed in r²SCAN+rVV10, and count where it finds them clearly lower. A still lower one isn't ruled out.", "Only the nearest neighbours are listed, so longer bonds may be left out."], "caution": "The crystal's structure or ground state is in some doubt; see the notes after the results.", "structure": {"cell": {"a": 3.855, "b": 19.414, "c": 6.598}, "sites": [["In", "4a", 0, 0.162, 0], ["As", "4a", 0, 0.3522, 0.0001], ["Se", "4a", 0, 0.0791, 0.3424], ["Se", "4a", 0, 0.2502, 0.6535], ["Se", "4a", 0, 0.4164, 0.3236]], "relaxed_in": "r²SCAN+rVV10", "starting_structure": "a calculated one from the Alexandria database"}, "values": {"host_band_gap_eV": 1.22, "stable_charges": [1, -3], "transition_levels": [{"charges": "+1/-3", "above_valence_band_eV": 0.59, "below_conduction_band_eV": 0.63}]}, "ground_state": {"method": "r²SCAN+rVV10", "program": "our DFT code", "energy_above_hull_meV_per_atom": 4, "magnetic_order": "none"}, "notes_on_the_results": {"notes": ["As the Fermi level rises through the gap, the defect's charge goes from +1 to −3. (+1/−3) lies 0.59 eV above the valence-band top and 0.63 eV below the conduction-band bottom. It takes more than one electron at once (negative U), and there the charge 0 lies 0.59 eV higher, −1 lies 0.24 eV higher and −2 lies 0.30 eV higher.", "Counting from the valence-band top, the study from r²SCAN+rVV10's energies, in the same gap, has (+1/−3) at 0.46 eV.", "At a charge of −3, its 5 nearest Se (at first 2.47 to 2.95 Å away) move about 0.1 Å outwards. At a charge of +1, one Se atom nearby moves 2.4 Å, into the empty site, and then has 2 Se at 2.43 Å.", "The remaining notes are on the crystal's structure and ground state.", "The crystal's relaxation moved far from the starting structure.", "At its size, the gap in r²SCAN+rVV10 is typically 20 to 40% too narrow, by our tests, and can be under half the real one."], "on_the_method": {"known_error": "This sort of defect wasn't checked systematically, but donors' levels deeper than 0.1 eV were 0.3 eV from measured ones on average, and anion vacancies' 0.5 eV."}}, "run_times": {"this_property": ["Our DFT code, r²SCAN single point, 2 runs (10 atoms): 11 s (36 k-points) and 25 s (144 k-points) on 4 vCPUs (AMD EPYC).", "Our DFT code, r²SCAN single point with band energies, 3 runs (10 atoms, 36 k-points): from 12 s (bands at 35 k-points) to 18 s (bands at 66 k-points) on 4 vCPUs (AMD EPYC), summing to 42 s.", "Our DFT code, HSE06 single point with band energies (10 atoms, 80 k-points, bands at 6 k-points): 5.1 min on 16 vCPUs (Intel Xeon).", "Our DFT code, r²SCAN single point with band energies (10 atoms, 135 k-points, bands at 4 k-points): 14 s on 4 vCPUs (Intel Xeon).", "Our DFT code, r²SCAN DFPT Γ-point phonons, permittivity and Born charges with their ground state (10 atoms, 135 k-points, 600-point k-mesh for the density and further k-points of its own for the field's response): 2.2 min on 16 vCPUs (Intel Xeon).", "pydefect, finite-size charge corrections, 67 runs: 1 to 6 s each on 4 vCPUs, summing to 2.9 min.", "Its runs, timed or not, include those on the perfect crystal, and the semilocal search for the defect's structures."]}}